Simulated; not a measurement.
{"series": "cyclo[C(C(CH2)(CH3))CHCHC(CH3)CHCH]* → cyclo[C(C(CH)(CH3))CHCHC(CH3)CHCH]* + H*, on the clean faces of conductors", "what_changes": "the face", "about": "These values are gathered from the members' own records, and the series may have further members that aren't given here. A pair of members is compared in the methods that have both. The methods disagree on it if two put it in opposite orders, each by more than any stated margin, and it's otherwise too close to tell if one is within that margin. Signs are counted likewise. A percentage is null where the mean size is within the margin. Agreement between methods doesn't show that they're right.", "quantities": [{"quantity": "the reaction's energy, in eV", "methods_and_checks": ["Plane-wave PAW DFT. rev-vdW-DF2 made the structures and vibrations, from starts that learned potentials proposed, and r²SCAN+rVV10, optB88-vdW and RPBE are single points on those structures. optB88-vdW is close kin to rev-vdW-DF2, so their agreement shows little, and RPBE has no dispersion, so it binds large fragments too weakly. A star marks what is adsorbed. Each fragment is alone in its cell on a clean face, where a film that grows is crowded and rough. Energies are electronic, with no zero-point energy unless they say so. Against 9 binding energies of H, O and small molecules on Ru, Rh and Ir, derived from measurements, the mean absolute error was 0.33 eV (29% of the mean size) in rev-vdW-DF2, 0.49 (43%) in r²SCAN+rVV10, 0.33 (29%) in optB88-vdW and 0.29 (25%) in RPBE. In rev-vdW-DF2, all of them were too strong. RPBE's error is mostly that of NH₃ and two alkanes, which it binds too weakly or not at all. In rev-vdW-DF2, 7 differences between them of over 0.2 eV (0.61 on average) were 25% off, and 100% had the right sign. So rev-vdW-DF2 missed our pass mark (0.2 eV and 25%, with differences under 50% off and 85% right in sign). Trends between faces are barely tested. No measured case had a halogen, a precursor or a large ligand, or was on Mo or a compound."], "members": [{"member": "Ru(0001)", "rev-vdW-DF2": -0.21, "r²SCAN+rVV10": -0.24, "optB88-vdW": -0.15, "RPBE": -0.19}, {"member": "Ru(10-11)", "rev-vdW-DF2": -0.21, "r²SCAN+rVV10": -0.25, "optB88-vdW": -0.15, "RPBE": -0.19}], "agreement": {"margin": 0.05, "all methods but RPBE": {"on_each_member's_sign": {"agree": 2, "disagree": 0}, "on_each_pair's_order": {"agree": 0, "disagree": 0, "too_close_to_tell": 1}}, "all methods": {"on_each_member's_sign": {"agree": 2, "disagree": 0}, "on_each_pair's_order": {"agree": 0, "disagree": 0, "too_close_to_tell": 1}}, "r²SCAN+rVV10 against rev-vdW-DF2": {"on_each_member's_sign": {"agree": 2, "disagree": 0}, "on_each_pair's_order": {"agree": 0, "disagree": 0, "too_close_to_tell": 1}, "mean_difference": -0.035, "mean_absolute_difference_as_percent_of_the_mean_size": 16.7, "mean_absolute_difference_in_changes_between_members_as_percent_of_their_mean_size": null}, "optB88-vdW against rev-vdW-DF2": {"on_each_member's_sign": {"agree": 2, "disagree": 0}, "on_each_pair's_order": {"agree": 0, "disagree": 0, "too_close_to_tell": 1}, "mean_difference": 0.06, "mean_absolute_difference_as_percent_of_the_mean_size": 28.6, "mean_absolute_difference_in_changes_between_members_as_percent_of_their_mean_size": null}, "RPBE against rev-vdW-DF2": {"on_each_member's_sign": {"agree": 2, "disagree": 0}, "on_each_pair's_order": {"agree": 0, "disagree": 0, "too_close_to_tell": 1}, "mean_difference": 0.02, "mean_absolute_difference_as_percent_of_the_mean_size": 9.5, "mean_absolute_difference_in_changes_between_members_as_percent_of_their_mean_size": null}}}, {"quantity": "the barrier, as the rise from the reactants to the highest of them, the top and the products, in eV", "methods_and_checks": ["Plane-wave PAW DFT. rev-vdW-DF2 made the structures and vibrations, from starts that learned potentials proposed, and r²SCAN+rVV10, optB88-vdW and RPBE are single points on those structures. optB88-vdW is close kin to rev-vdW-DF2, so their agreement shows little, and RPBE has no dispersion, so it binds large fragments too weakly. A star marks what is adsorbed. Each fragment is alone in its cell on a clean face, where a film that grows is crowded and rough. Energies are electronic, with no zero-point energy unless they say so. Against 15 barriers of small molecules on Ru, Rh, Ir and NiAl, derived from measurements (three are those of functionals that match molecular beams, one of them RPBE), the mean absolute error was 0.41 eV (46% of the mean size) in rev-vdW-DF2, 0.50 (55%) in r²SCAN+rVV10, 0.35 (39%) in optB88-vdW and 0.16 (18%) in RPBE. On average rev-vdW-DF2 put the 7 from the gas 0.56 eV (77%) too low, the 5 splittings on the surface 0.29 eV (31%) too low and the 3 recombinations 0.28 eV (22%) too high. In rev-vdW-DF2, 29 differences between them of over 0.2 eV (0.87 on average) were 58% off, and 86% had the right sign. So rev-vdW-DF2 missed our pass mark (0.2 eV and 25%, with differences under 50% off and 85% right in sign). RPBE met it. Trends between faces are barely tested. No measured case had a halogen, a precursor or a large ligand, or was on Mo or a silicide."], "members": [{"member": "Ru(0001)", "rev-vdW-DF2": 0.44, "r²SCAN+rVV10": 0.46, "optB88-vdW": 0.5, "RPBE": 0.46}, {"member": "Ru(10-11)", "rev-vdW-DF2": 0.42, "r²SCAN+rVV10": 0.44, "optB88-vdW": 0.47, "RPBE": 0.43}], "agreement": {"margin": 0.05, "all methods but RPBE": {"on_each_member's_sign": {"agree": 2, "disagree": 0}, "on_each_pair's_order": {"agree": 0, "disagree": 0, "too_close_to_tell": 1}}, "all methods": {"on_each_member's_sign": {"agree": 2, "disagree": 0}, "on_each_pair's_order": {"agree": 0, "disagree": 0, "too_close_to_tell": 1}}, "r²SCAN+rVV10 against rev-vdW-DF2": {"on_each_member's_sign": {"agree": 2, "disagree": 0}, "on_each_pair's_order": {"agree": 0, "disagree": 0, "too_close_to_tell": 1}, "mean_difference": 0.02, "mean_absolute_difference_as_percent_of_the_mean_size": 4.7, "mean_absolute_difference_in_changes_between_members_as_percent_of_their_mean_size": null}, "optB88-vdW against rev-vdW-DF2": {"on_each_member's_sign": {"agree": 2, "disagree": 0}, "on_each_pair's_order": {"agree": 0, "disagree": 0, "too_close_to_tell": 1}, "mean_difference": 0.055, "mean_absolute_difference_as_percent_of_the_mean_size": 12.8, "mean_absolute_difference_in_changes_between_members_as_percent_of_their_mean_size": null}, "RPBE against rev-vdW-DF2": {"on_each_member's_sign": {"agree": 2, "disagree": 0}, "on_each_pair's_order": {"agree": 0, "disagree": 0, "too_close_to_tell": 1}, "mean_difference": 0.015, "mean_absolute_difference_as_percent_of_the_mean_size": 3.5, "mean_absolute_difference_in_changes_between_members_as_percent_of_their_mean_size": null}}}]}